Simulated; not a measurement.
{"formula": "HgIn2Se4", "space_group": "I-4", "property": "relaxed structure and ground state", "method": {"name": "r²SCANh", "program": "dft", "in_general": "The crystal is relaxed with density functional theory in a plane-wave PAW code, using r²SCANh, a hybrid of r²SCAN with a tenth of exact exchange, with spin. DFT starts from a learned potential's guess (PET-MAD or PET-OMat) where that lies near the starting structure, and from the starting structure too where the guess goes far. A few collinear magnetic orders are tried wherever a moment survives, and the relaxation keeps the starting symmetry unless such an order lowers it. All this is at 0 K, for perfectly ordered crystals, without zero-point energy, spin–orbit coupling, a Hubbard U or long-range dispersion forces. Here r²SCAN relaxes each crystal first and searches its magnetic orders. r²SCANh then relaxes it again on a coarser k-mesh, and its energy is corrected to the usual mesh by the change that r²SCAN shows between the two. That leaves an error of about 2 meV per atom in an insulator, and up to 20 in a metal. Where both functionals give a crystal no moments and a gap of over 0.15 eV, and r²SCAN shows that the coarser mesh displaces its structure, that is corrected in the same way."}, "values": {"volume_Å3_per_atom": 29.27, "density_g_per_cm3": 6.05, "formation_energy_eV_per_atom": -0.632, "band_gap_eV": 1.56, "least_direct_gap_eV": 1.56, "magnetic_order": "none"}, "structure": {"cell": {"a": 5.933, "c": 11.641}, "sites": [["Hg", "2a", 0, 0, 0], ["In", "2b", 0, 0, 0.5], ["In", "2c", 0, 0.5, 0.25], ["Se", "8g", 0.2268, 0.2617, 0.6368]], "relaxed_in": "r²SCANh", "starting_structure": "a measured one from the Crystallography Open Database", "before_relaxation": {"space_group": "I-4", "cell": {"a": 5.764, "c": 11.8}, "sites": [["Hg", "2a", 0, 0, 0], ["In", "2b", 0, 0, 0.5], ["In", "2c", 0, 0.5, 0.25], ["Se", "8g", 0.23, 0.27, 0.637]]}}, "measured": ["Measured at an unlisted temperature: a = 5.764 Å and c = 11.800 Å (Hahn et al., Zeitschrift für anorganische und allgemeine Chemie 279, 241, 1955; COD 1537377). The relaxed volume is 4.5% larger. In the measured cell, the relaxed fractional coordinates put every atom within 0.06 Å of its measured place."], "notes_on_the_results": {"notes": ["Relaxed HgIn₂Se₄: space group I-4, 7 atoms in the primitive cell, 29.27 Å³ per atom, 6.05 g/cm³", "Neighbours: Hg has 4 Se at 2.68 Å [HgSe₄ tetrahedron]. In1 has 4 Se at 2.60 Å [InSe₄ tetrahedron, angles 104 to 112°]. In2 has 4 Se at 2.60 Å [InSe₄ tetrahedron, angles 105 to 119°]. Se has 2 In at 2.60 Å and 1 Hg at 2.68 Å.", "Formation energy: −0.632 eV per atom, from bcc Hg (space group Im-3m; r²SCANh puts this form 12 meV per atom lower than α-Hg), tetragonal In (space group I4/mmm) and trigonal Se (space group P3_121).", "Magnetism: no moments.", "r²SCAN had relaxed the crystal to 29.42 Å³ per atom.", "Band gap (r²SCANh): 1.56 eV, direct, at Γ. On this structure r²SCAN's gap is 1.07 eV, and direct."]}, "run_times": {"this_calculation": ["r²SCAN single point, 4 runs (7 atoms): from 7 s (32 k-points) to 19 s (4×4×4 k-mesh, spin-polarised) on 4 vCPUs (Intel Xeon), summing to 55 s.", "r²SCAN relaxation (7 atoms, 4×4×4 k-mesh, 3 steps): 12 s on 4 vCPUs (Intel Xeon).", "r²SCANh relaxation (7 atoms, 32 k-points, 4 steps): 29 s on 16 vCPUs (Intel Xeon).", "r²SCAN single point with band energies, 2 runs (7 atoms, 4×4×4 k-mesh): 19 s (bands at 3 k-points) and 44 s (bands at 62 k-points) on 4 vCPUs (Intel Xeon).", "r²SCANh single point with band energies (7 atoms, 75 k-points, bands at 1 k-point): 64 s on 16 vCPUs (AMD EPYC).", "Together these used 33 vCPU-minutes."]}}